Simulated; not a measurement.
{"material": "amorphous Zr₆₄Lu₁₈La₁₃Hf₅ oxide", "family": "amorphous high-κ oxides", "design": {"base": "Zr", "second": "Lu", "second_percent": 18, "third": "Hf", "third_percent": 5, "fourth": "La", "fourth_percent": 13, "nitrogen": 0}, "nominal_atomic_percent": {"Hf": 1.76, "La": 4.57, "Lu": 6.33, "O": 64.85, "Zr": 22.5}, "method": "One cell of this glass, which learned potentials quenched from the melt and DFT then relaxed. One cell's values scatter about the glass's. Springs kept the hot anions from pairing. So fast a quench leaves more disorder than a real glass has, and the composition may really crystallise or unmix. VASP then calculated the cells in r²SCAN+rVV10 at one k-point, without spin. A cell counts as relaxed if no force is over 0.15 eV/Å. A learned potential proposes how the ions follow a strain or a field, and directions in which it slides are pinned. That can leave one cell's modulus a fifth too high. The moduli are Voigt's averages, an upper bound. Neighbours are counted within 1.32 times the cation's usual distance to its three nearest anions, and their means are over the cations. The mean bond length averages each kind of bond's median. The formation energy is from the elements' crystals and molecules, whose runs had their own cutoff and k-meshes, with no correction. The electrons' responses are plain r²SCAN's. The spectrum is of independent electrons on a finer mesh, with the empty bands raised by HSE06's shift. Tauc's line is fitted where α is 30,000 to 200,000 per cm, and no gap is given where it ends well below the cells' lowest transitions. The index is at 633 nm, from ε∞ in a finite field, with that spectrum's dispersion.", "check_against_measurements": {"summary": "Against measurements on dense films and bulk glasses of oxides and oxynitrides, this method's mean error, and its root-mean-square error in a change, were: density 1% low and 5% (45 cases); Young's modulus 18% low and 21% (29 cases); index 1% high and 3% (34 cases); dielectric constant κ 3% low and 37% (76 cases); Tauc gap 13% low and 23% (31 cases, and 1 with no value). Over amorphous materials of all sorts, they were 1% high and 2% for 50 bond lengths, and 1% high and 13% for 53 coordination numbers. No formation energy or thermal conductivity was compared.", "properties": {"density": {"bar": "met", "least_change_taken_as_resolved": "12%"}, "Young's modulus": {"bar": "missed, with an error in a change of 21% (23% among films), against a bar of 11% and 64% for predicting no change", "least_change_taken_as_resolved": "26%"}, "refractive index": {"bar": "missed, with an error in a change of 4.1% among films, against a bar of 3.5% and 19% for predicting no change", "least_change_taken_as_resolved": "7%"}, "dielectric constant κ": {"bar": "missed, with an error in a change of 37% (45% among films), against a bar of 15% and 90% for predicting no change", "least_change_taken_as_resolved": "57%"}, "Tauc gap": {"bar": "missed, with an error in a change of 23%, against a bar of 9% and 39% for predicting no change", "least_change_taken_as_resolved": "26%"}, "mean bond length": {"bar": "missed, with an error in a change of 2.7% among films, against a bar of 2% and 22% for predicting no change", "least_change_taken_as_resolved": "4%"}, "mean coordination number": {"bar": "missed, with an error in a change of 13% (15% among films), against a bar of 10% and 69% for predicting no change", "least_change_taken_as_resolved": "17%"}}}, "known_limit": "In the comparison with measurements, five of nine films with much La or Zr had a calculated κ of 1.6 to 1.8 times the measured one, though two of LaLuO₃ had a third too little. So a rise in κ that comes from adding either may not be real.", "atoms_in_the_cell": {"Hf": 2, "La": 4, "Lu": 6, "O": 65, "Zr": 23}, "density_g_per_cm3": 6.267, "youngs_modulus_gpa": 118.142, "mean_coordination": 6.286, "mean_bond_length_angstrom": 2.18, "formation_energy_ev_per_atom": -3.695, "bulk_modulus_gpa": 112.143, "shear_modulus_gpa": 44.602, "failures": [], "structure_from_the_learned_potential": {"cubic_cell_side_angstrom": 11.048, "positions_angstrom": {"Hf": [[5.731, 6.257, 5.518], [6.389, 4.658, 2.727]], "La": [[10.907, 6.655, 8.468], [7.407, 0.281, 9.102], [8.154, 4.076, 8.004], [9.406, 4.169, 4.343]], "Lu": [[4.6, 7.407, 2.068], [1.802, 4.248, 0.655], [1.05, 4.198, 6.418], [3.198, 4.459, 4.061], [9.428, 5.642, 0.167], [0.603, 6.516, 3.185]], "O": [[1.673, 5.894, 10.097], [2.49, 0.707, 1.878], [9.523, 6.357, 3.499], [7.532, 2.894, 3.157], [1.772, 5.929, 7.391], [8.198, 2.63, 5.904], [0.368, 10.465, 4.0], [6.686, 6.675, 2.139], [3.858, 7.333, 8.33], [7.267, 3.029, 10.04], [9.479, 8.03, 7.079], [4.824, 4.103, 8.448], [10.311, 4.125, 9.627], [3.71, 4.367, 10.684], [5.538, 9.193, 0.62], [5.484, 0.594, 2.964], [2.563, 6.342, 2.073], [6.805, 8.044, 6.029], [4.403, 7.786, 5.051], [0.185, 5.557, 1.238], [6.715, 5.882, 7.3], [2.876, 0.086, 4.315], [3.904, 5.51, 6.044], [0.279, 10.783, 6.489], [5.09, 1.538, 8.705], [0.304, 2.24, 6.949], [0.075, 10.806, 1.328], [4.829, 5.728, 3.489], [7.075, 0.763, 0.483], [6.388, 8.864, 8.889], [9.603, 1.977, 1.697], [5.725, 3.236, 1.205], [2.594, 2.872, 5.459], [8.267, 0.471, 4.278], [5.555, 2.72, 6.154], [9.033, 7.602, 0.953], [0.923, 0.355, 9.295], [0.132, 8.05, 10.341], [6.543, 9.083, 3.489], [7.17, 5.184, 4.546], [8.105, 4.599, 1.353], [5.878, 10.993, 5.5], [8.622, 9.925, 1.995], [3.869, 7.259, 11.015], [3.627, 9.093, 2.927], [2.184, 3.501, 8.296], [2.715, 3.345, 2.334], [9.313, 1.779, 8.4], [10.641, 1.831, 4.513], [1.122, 8.481, 7.455], [2.333, 9.487, 0.504], [2.695, 0.888, 7.006], [1.002, 4.818, 4.388], [4.044, 1.506, 0.085], [8.921, 10.009, 9.999], [3.308, 9.473, 6.464], [5.015, 3.122, 3.674], [8.396, 10.676, 6.925], [9.212, 8.874, 4.459], [3.389, 10.25, 9.368], [1.297, 2.353, 10.823], [8.595, 6.303, 9.208], [1.232, 7.77, 4.953], [0.627, 8.32, 2.021], [10.022, 4.806, 6.644]], "Zr": [[2.839, 7.444, 6.408], [3.993, 2.505, 7.286], [9.563, 1.25, 6.413], [10.027, 9.336, 0.367], [4.59, 8.697, 9.829], [8.287, 7.744, 2.792], [1.807, 9.98, 2.575], [6.567, 10.376, 1.792], [3.252, 5.359, 8.903], [10.832, 8.931, 5.738], [1.962, 10.3, 7.893], [7.858, 2.598, 1.002], [6.473, 1.87, 4.642], [1.474, 1.136, 5.296], [1.762, 7.447, 0.447], [4.147, 1.984, 2.108], [5.167, 2.994, 10.173], [4.373, 9.828, 4.727], [2.277, 0.445, 10.902], [7.631, 7.575, 7.917], [0.268, 2.453, 9.069], [9.907, 0.455, 2.932], [7.572, 9.782, 5.297]]}}, "structure_relaxed_by_dft": {"cubic_cell_side_angstrom": 11.056, "positions_angstrom": {"Hf": [[5.743, 6.264, 5.522], [6.387, 4.658, 2.736]], "La": [[10.928, 6.674, 8.489], [7.418, 0.283, 9.101], [8.136, 4.084, 8.001], [9.408, 4.139, 4.334]], "Lu": [[4.599, 7.423, 2.064], [1.806, 4.241, 0.618], [1.029, 4.206, 6.428], [3.193, 4.465, 4.062], [9.424, 5.647, 0.158], [0.607, 6.535, 3.191]], "O": [[1.701, 5.912, 10.083], [2.503, 0.704, 1.892], [9.524, 6.332, 3.455], [7.528, 2.881, 3.154], [1.769, 5.94, 7.385], [8.187, 2.612, 5.92], [0.38, 10.481, 4.009], [6.692, 6.67, 2.135], [3.855, 7.358, 8.333], [7.282, 3.037, 10.051], [9.491, 8.011, 7.066], [4.85, 4.086, 8.451], [10.336, 4.137, 9.651], [3.727, 4.371, 10.675], [5.539, 9.205, 0.617], [5.5, 0.585, 2.963], [2.568, 6.361, 2.098], [6.835, 8.037, 6.011], [4.422, 7.805, 5.09], [0.21, 5.613, 1.203], [6.709, 5.9, 7.31], [2.897, 0.116, 4.326], [3.915, 5.517, 6.076], [0.267, 10.792, 6.499], [5.113, 1.519, 8.716], [0.298, 2.229, 6.966], [0.107, 10.846, 1.321], [4.839, 5.747, 3.514], [7.07, 0.766, 0.468], [6.393, 8.897, 8.888], [9.603, 1.994, 1.732], [5.731, 3.237, 1.212], [2.597, 2.88, 5.473], [8.3, 0.471, 4.303], [5.544, 2.683, 6.156], [9.017, 7.629, 0.931], [0.896, 0.35, 9.312], [0.141, 8.057, 10.352], [6.57, 9.084, 3.474], [7.168, 5.156, 4.556], [8.102, 4.598, 1.37], [5.902, 10.988, 5.503], [8.655, 9.966, 1.995], [3.864, 7.28, 11.025], [3.624, 9.1, 2.958], [2.195, 3.509, 8.305], [2.726, 3.363, 2.312], [9.311, 1.774, 8.407], [10.652, 1.835, 4.53], [1.111, 8.491, 7.455], [2.333, 9.487, 0.524], [2.68, 0.897, 7.036], [0.981, 4.803, 4.379], [4.021, 1.518, 0.086], [8.957, 10.04, 10.015], [3.27, 9.504, 6.455], [5.01, 3.121, 3.681], [8.422, 10.646, 6.928], [9.238, 8.869, 4.445], [3.366, 10.263, 9.383], [1.286, 2.347, 10.826], [8.602, 6.316, 9.204], [1.238, 7.778, 4.95], [0.591, 8.352, 2.017], [10.005, 4.779, 6.637]], "Zr": [[2.843, 7.462, 6.416], [3.991, 2.501, 7.3], [9.57, 1.233, 6.423], [10.056, 9.355, 0.377], [4.59, 8.72, 9.832], [8.295, 7.738, 2.78], [1.819, 9.986, 2.59], [6.579, 10.379, 1.786], [3.271, 5.359, 8.881], [10.84, 8.935, 5.747], [1.944, 10.31, 7.915], [7.86, 2.598, 1.009], [6.49, 1.861, 4.649], [1.479, 1.141, 5.311], [1.759, 7.44, 0.449], [4.145, 1.977, 2.115], [5.178, 2.978, 10.184], [4.372, 9.85, 4.744], [2.246, 0.438, 10.928], [7.642, 7.596, 7.913], [0.248, 2.439, 9.077], [9.933, 0.45, 2.937], [7.59, 9.783, 5.281]]}}, "run_times": ["melt and quench on the learned potential PET-MAD-S 1.6 (with VASP's single points, to correct its pressure), 6 runs (97 to 102 atoms): 3,877 to 8,002 s each on 4 vCPUs (AMD EPYC, Intel Xeon).", "r²SCAN+rVV10 relaxation in VASP, 6 runs (97 to 102 atoms): 1,067 to 8,868 s each on 16 vCPUs (AMD EPYC, Intel Xeon).", "r²SCAN response to a field in VASP, 4 runs (97 to 102 atoms): 2,878 to 5,577 s each on 16 vCPUs (AMD EPYC).", "r²SCAN+rVV10 force constants in VASP, 4 runs (97 to 102 atoms): 886 to 1,566 s each on 16 vCPUs (AMD EPYC, Intel Xeon).", "r²SCAN+rVV10 elastic constants in VASP, 6 runs (97 to 102 atoms): 1,548 to 3,014 s each on 16 vCPUs (AMD EPYC).", "HSE06 levels in VASP, 4 runs (97 to 102 atoms): 447 to 1,025 s each on 16 vCPUs (AMD EPYC, Intel Xeon).", "r²SCAN optical spectrum in VASP, 4 runs (97 to 102 atoms): 822 to 1,597 s each on 16 vCPUs (AMD EPYC, Intel Xeon)."]}